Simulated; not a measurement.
{"formula": "Hf8C2N3", "space_group": "C2/m", "property": "optical response and colour of a metal", "method": {"name": "r²SCAN", "program": "dft", "known_error": "In our tests on 21 metals, its reflectance near 633 nm missed the measured one by 4 percentage points in the median, but by 19 to 28 in copper, TiN and AuAl₂, and in an earlier test by 38 in VN."}, "notes": ["The spectrum is that of independent particles, without local fields or spin–orbit coupling. The free electrons' damping isn't calculated, but taken as 0.1 eV. The transitions between bands are smeared by 0.1 eV, and their lifetimes, which would smooth peaks and dips, are left out.", "A reflectance is a flat surface's at normal incidence, and the colour is that of its mirror reflection in daylight. They and ε are means over polarisations. The film is free-standing and has that mean ε, and the sunlight is AM1.5G. The sphere is far smaller than the wavelength, and a value for a range is a mean over photon energy.", "The lowest plasmon is taken as the first energy at which ε₁ rises through zero with an ε₂ under 2, or under 5 if that zero is sharp. The strongest peak of energy loss can lie far higher. Over 8 eV ε₁ often grazes zero, so the plasmon can be many eV wide, and another zero could have counted. Its energy hasn't been tested against measurement."], "values": {"unscreened_plasma_energy_of_free_electrons_eV": 3.03, "least_unscreened_plasma_energy_over_polarisations_eV": 2.67, "polarisation_of_plasmon_and_onset": "in the direction in which the crystal conducts best", "lowest_plasmon_eV": 17.98, "interband_onset_eV": null, "reflectance_percent": {"450 nm": 38, "550 nm": 45, "633 nm": 48, "650 nm": 48}, "permittivity_at_633_nm": {"ε1": 1.5, "ε2": 15}, "interband_ε2": {"0.5 eV": 44, "0.75 eV": 32, "1 eV": 27, "1.25 eV": 21, "1.5 eV": 20, "2 eV": 15, "3 eV": 11, "5 eV": 7.7}, "colour_CIELAB": {"L*": 73, "a*": 1, "b*": 7, "C*": 7}, "sunlight_absorbed_by_an_opaque_piece_percent": 50, "daylight_through_a_10_nm_film_percent": 33, "width_of_hyperbolic_range_eV": 0.0, "absorption_of_a_small_sphere_in_water_um2_per_um3": {"400 to 700 nm": 17, "700 to 1350 nm": 6.5}, "mean_interband_ε2_from_800_to_2500_nm": 28}, "structure": {"cell": {"a": 10.569, "b": 6.463, "c": 5.547, "beta": 91.19}, "sites": [["Hf", "4i", 0.1171, 0, 0.6769], ["Hf", "4i", 0.3788, 0, 0.3396], ["Hf", "8j", 0.129, 0.2452, 0.1654], ["C", "4i", 0.2583, 0, 0.002], ["N", "2a", 0, 0, 0], ["N", "4h", 0, 0.248, 0.5]], "relaxed_in": "r²SCAN", "starting_structure": "a calculated one from the Alexandria database"}, "ground_state": {"method": "r²SCAN", "program": "dft", "energy_above_hull_meV_per_atom": 90, "magnetic_order": "none"}, "notes_on_the_results": {"notes": ["The free electrons' plasma energy is 3.03 eV (3.5 at 4° from c, 2.9 nearly perpendicular to the bc plane and 2.7 along b). The plasmon is given for light polarised in the direction in which the crystal conducts best. That polarisation's ε₁ first rises through zero at 1.20 eV, but with an ε₂ of 21 that is too damped to count as a plasmon. The lowest zero that is sharp, or has little loss, is the plasmon at 17.98 eV.", "For light polarised in the direction in which the crystal conducts best, the ε₂ of the transitions between bands is already over 1 at 0.3 eV, the lowest energy that is looked at, so no onset is given. A clear window, in which it stays under 1 just above the plasmon, is looked for only where the plasmon lies under 5 eV.", "At 633 nm, by axis, ε is −0.96 + 16i at 31° from a, 1.5 + 16i at 32° from c and 3.9 + 13i along b. Depending on the polarisation, the reflectance runs from 43 to 51%, a contrast of 9 points by the unrounded values.", "The absorption of a small sphere of it in water has no strong, clear peak between 0.5 and 5 eV, but rises to 47 μm² per μm³ by 5 eV. The sphere's plasmon needs ε₁ near −3.5 and a small ε₂.", "From 1.48 eV to 2.24 eV, ε₁ is negative for one polarisation and positive for another, and that is the widest of several such stretches. But to count as hyperbolic it has to be larger in size than ε₂ in both, and no such range is 0.05 eV wide. Within that stretch it comes nearest at 2.04 eV, where ε is −1.2 + 15i at 33° from a and 3.9 + 13i along b."]}, "run_times": {"this_property": ["r²SCAN single point with independent-particle optics (13 atoms, 320 k-points, 80-point k-mesh for the optics, 216 bands, k·p interpolation between the k-points): 63 s on 16 vCPUs (AMD EPYC)."]}}